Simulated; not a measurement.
{"formula": "Sr2SbI", "space_group": "R-3m", "property": "Mössbauer parameters", "of": {"nucleus": "121Sb"}, "method": {"name": "r²SCAN+rVV10", "program": "dft", "known_error": "In our tests its isomer shifts missed 16 measured ones by 0.5 mm/s on average, and its quadrupole couplings missed 83 measured ones of various elements, three of them Sb's, by 10% in the median."}, "notes": ["The parameters are for atoms at rest. Velocities are for the γ ray of 37.13 keV. The coupling is eQVzz, for the ground level's tabulated quadrupole moment Q of −543 mb (Stone, IAEA, INDC(NDS)-0833, 2021).", "The isomer shift is against InSb, from the density at the nucleus by a straight line that is fitted to the measured shifts of 16 sites. In our tests that line put InSb itself at +0.47 mm/s, and not at zero. How well it ranks similar crystals hasn't been tested.", "Spin–orbit coupling is left out, which can move the gradients at and beside Sb and I. In our tests it moved some heavy elements' by next to nothing, and Bi's in Bi₂Se₃ by over half.", "The remaining notes are on the crystal's structure and ground state.", "The gap in r²SCAN+rVV10 is typically 20 to 30% too narrow, by our tests.", "With spin–orbit coupling a gap in r²SCAN+rVV10 is usually too narrow, so it needn't be nearer the real one than the gap without."], "values": {"sites": {"Sb": {"isomer_shift_mm_per_s": 1.54, "quadrupole_coupling_mm_per_s": -2.51, "Vzz_1e21_V_per_m2": 5.72, "asymmetry": 0, "Vzz_axis": "along c"}}}, "structure": {"cell": {"a": 4.83, "c": 23.334}, "sites": [["Sr", "6c", 0, 0, 0.2624], ["Sb", "3a", 0, 0, 0], ["I", "3b", 0, 0, 0.5]], "relaxed_in": "r²SCAN+rVV10", "starting_structure": "a calculated one, made by putting other elements into a structure from the Materials Project or the Crystallography Open Database and relaxing it with the learned potential PET-OMat"}, "ground_state": {"method": "r²SCAN+rVV10", "program": "dft", "energy_above_hull_meV_per_atom": 9, "magnetic_order": "none"}, "notes_on_the_results": {"notes": ["By Löwdin's projections, Sb's valence shell holds 1.46 s and 4.14 p electrons, of which the p orbital along the axis of Vzz holds 1.39 electrons, and the two across it 1.38 each on average. These counts move charge from anions to cations, so they compare only between sites with like neighbours, and to about 0.03 electron. In our tests an imbalance of under 0.2 electron followed the gradient poorly. In a few test crystals an s electron was worth about −19 mm/s of shift, and a p electron +1.", "The remaining notes are on the crystal's structure and ground state.", "The crystal lies 9 meV per atom above another structure of this formula, one from OQMD in space group C2/c."]}, "run_times": {"this_property": ["r²SCAN+rVV10 single point with electric field gradients (4 atoms, 256 k-points): 14 s on 4 vCPUs (Intel Xeon).", "r²SCAN+rVV10 single point (4 atoms, 256 k-points): 12 s on 4 vCPUs (Intel Xeon).", "Together these used 1.7 vCPU-minutes."]}}